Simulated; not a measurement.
{"material": "Ag on InGaAs₂(110)", "family": "semiconductors under one contact", "design": {"semiconductor": "InGaAs2", "face": "(110)", "contact": "Ag"}, "name": "Ag on InGaAs₂(110)", "semiconductor": "InGaAs2", "semiconductor_face": "(110)", "contact": "Ag", "contact_structure": "fcc", "contact_space_group": "Fm-3m", "spin": "none, so any magnetic order is left out", "terminating_element": null, "segregated_element": null, "method": "Periodic cells of alternating semiconductor and contact, each with two interfaces and its own orientation of the contact, which takes the strain. The learned potential PET-MAD chose each cell's endings and arrangement. Our DFT code then relaxed all but the semiconductor's middle in r²SCAN (PAW, 480 eV). A barrier joins r²SCAN's Fermi level to the bulk's HSE06 band edges through the electrostatic potential in that middle, with spin–orbit coupling in the valence edge. It and the interface energy are means of the cell's two interfaces. The interface energy is against the bulk semiconductor and the strained contact, whose strain energy is the learned potential's, at the chemical potentials given, which are in the middle of any range that is left free, and against the pure element for any added atoms. That with no reservoir has each cell at the potentials that favour it least, of those that the two crystals allow with the difference between the two mixed elements held as given. A relaxation has settled once its forces are under 0.12 eV/Å and the next step promises under 0.03 eV, or once they are under 0.35 eV/Å and two steps have gained under 0.03 eV.", "check_against_measurements": {"summary": "The calculated electron barriers were compared with 84 published values, for cleanly laid metals and a few silicides on 16 semiconductors, and their difference between two semiconductors under one contact was 0.42 eV off (root mean square), or 0.38 eV without two partly finished cases. Diamond, SiC, GaN and ZnO were then set aside, as their barriers had been 0.6 to 1.2 eV off in separate checks of changing the contact, and on the other eleven it was 0.30 eV off, against 0.58 eV for predicting none, with barriers that were 0.16 eV too low on average, and nearly 0.4 eV on ZnS, ZnTe and CdTe. The difference between two contacts on one III–V crystal was worse than predicting none, and so was that between two nitrides or other such compounds on Si or Ge. On Ge, counting a later comparison, six of the seven contacts that were calculated under 0.35 eV measure 0.49 to 0.60. The ordered alloys, InAs, GaSb, AlSb, AlP, BP, BAs, BeTe, CdSe, the polar faces of CdS, compound contacts on any of these but Si and Ge, hole barriers, interface energies and the effect of changing the face are unchecked.", "properties": {"electron barrier": {"bar": "missed, with an error in a change of 0.42 eV, against a bar of 0.40 and 1.50 for predicting no change, once two partly finished cases are counted", "least_change_taken_as_resolved": "0.45 eV"}}, "failed": {"a barrier's change between two contacts on one III–V crystal": "an error in a change of 0.22 eV, against a bar of 0.40 and 0.17 for predicting no change", "a barrier's change between two nitrides or other such compounds on Si or Ge": "an error in a change of 0.36 eV, against a bar of 0.40 and 0.26 for predicting no change"}}, "notes": ["arsenic's chemical potential is against its layers as r²SCAN relaxed them, which lie much further apart than in grey arsenic", "every interface is clean and at 0 K; the search lets the outer 3 to 4 Å of each crystal mix, which for a reactive metal can take up most or all of the contact, as that may be only 11 Å thick", "the search is short and can miss the lowest arrangement, and the barriers have no image lowering or band bending", "the k-mesh is shifted to leave out the zone's centre, so states at a band's very edge aren't sampled; a negative barrier means that the Fermi level lies in the band, and its size is rough", "VASP supplied the band edges' small steps from the k-mesh to the true extrema, and the spin–orbit shift", "the two mixed elements' chemical potentials differ as the energies of formation of InAs and GaAs do, or as nearly as the contact allows", "InGaAs₂ is an ordered crystal, which stands for the alloy with equal parts"], "caution": "Some of these results are doubtful; see the notes after them.", "electron_barrier_eV": 0.16, "hole_barrier_eV": 0.36, "hse06_band_gap_eV": 0.52, "interface_energy_J_per_m2": 0.72, "interface_energy_with_no_reservoir_J_per_m2": 0.73, "values_are": "means over the cells", "cells_without_a_result": 0, "barrier_standard_error_eV": 0.07, "barrier_standard_error_is": "from the 0.14 eV by which such a contact's cells usually scatter", "chemical_potentials_against_the_elements_eV": {"In": -0.36, "Ga": -0.49, "As": -0.36, "Ag": 0.0}, "cells": [{"contact_face": "(110)", "contact_strains_percent": [2.0, 1.2], "area_angstrom2": 49.2, "formula": "Ag35As26Ga12In14", "electron_barrier_eV": 0.15, "hole_barrier_eV": 0.37, "interface_energy_J_per_m2": 0.68, "k_mesh": [4, 4, 1], "largest_force_eV_per_angstrom": 0.044, "relaxation_settled": true, "thickest_mixed_layer_angstrom": 0.0, "contact_atoms": 35, "contact_atoms_over_3.6_angstrom_from_the_semiconductors": 22, "structure_from_the_learned_potential": {"lattice_angstrom": [[4.154, 5.92, 0.0], [-4.154, 5.92, 0.0], [-2.909, 0.595, 39.707]], "species": ["Ag", "Ag", "Ag", "Ag", "Ag", "Ag", "Ag", "Ag", "Ag", "Ag", "Ag", "Ag", "Ag", "In", "As", "As", "In", "As", "As", "Ga", "Ga", "As", "As", "In", "In", "Ga", "Ga", "As", "As", "As", "In", "As", "In", "Ga", "As", "Ga", "As", "As", "In", "As", "In", "Ga", "As", "Ga", "As", "As", "In", "As", "In", "Ga", "As", "Ga", "As", "As", "As", "In", "In", "Ga", "Ga", "As", "As", "As", "As", "In", "In", "Ag", "Ag", "Ag", "Ag", "Ag", "Ag", "Ag", "Ag", "Ag", "Ag", "Ag", "Ag", "Ag", "Ag", "Ag", "Ag", "Ag", "Ag", "Ag", "Ag", "Ag", "Ag"], "cartesian_positions_angstrom": [[0.026, 8.724, -18.538], [0.001, 2.804, -18.538], [-0.005, 11.683, -18.506], [0.031, 5.762, -18.506], [2.09, 4.232, -17.157], [-2.064, 7.169, -17.11], [2.089, 7.308, -17.032], [-2.065, 4.262, -17.026], [-0.165, 11.648, -15.691], [0.186, 5.728, -15.692], [-0.113, 8.614, -15.67], [0.136, 2.693, -15.671], [-2.066, 6.618, -14.298], [2.087, 8.538, -13.834], [0.234, 10.508, -13.409], [-0.208, 4.585, -13.412], [2.09, 3.356, -13.503], [2.085, 7.218, -11.539], [-2.069, 7.354, -11.512], [-0.021, 5.932, -11.321], [0.035, 11.854, -11.317], [-0.019, 4.548, -9.303], [0.03, 10.467, -9.301], [2.082, 8.84, -9.432], [-2.073, 8.915, -9.362], [0.0, 5.93, -7.246], [0.005, 11.851, -7.246], [2.08, 7.291, -7.3], [-2.074, 7.295, -7.289], [0.0, 10.478, -5.193], [-2.077, 8.88, -5.193], [0.0, 4.557, -5.193], [-2.077, 2.96, -5.193], [-4.154, 5.92, -3.116], [-2.077, 7.283, -3.116], [0.0, 5.92, -3.116], [2.077, 7.283, -3.116], [0.0, 10.478, -1.038], [-2.077, 8.88, -1.038], [0.0, 4.557, -1.038], [-2.077, 2.96, -1.038], [-4.154, 5.92, 1.038], [-2.077, 7.283, 1.038], [0.0, 5.92, 1.038], [2.077, 7.283, 1.038], [0.0, 10.478, 3.116], [-2.077, 8.88, 3.116], [0.0, 4.557, 3.116], [-2.077, 2.96, 3.116], [-4.154, 5.92, 5.193], [-2.077, 7.283, 5.193], [0.0, 5.92, 5.193], [2.077, 7.283, 5.193], [0.002, 4.544, 7.246], [0.002, 10.464, 7.246], [2.079, 8.868, 7.296], [-2.075, 8.868, 7.296], [-0.012, 5.916, 9.29], [-0.011, 11.836, 9.291], [2.078, 7.279, 9.41], [-2.076, 7.279, 9.41], [0.013, 4.55, 11.373], [0.013, 10.471, 11.374], [-2.078, 8.847, 11.586], [2.076, 8.848, 11.586], [-2.911, 6.437, 12.686], [1.247, 6.435, 12.685], [-0.817, 4.904, 13.973], [-0.817, 10.824, 13.98], [-0.876, 7.883, 14.002], [-0.878, 1.966, 14.004], [1.242, 3.412, 15.364], [1.236, 9.332, 15.365], [-2.909, 6.374, 15.49], [1.249, 6.373, 15.49], [-0.833, 4.87, 16.818], [-0.813, 7.852, 16.87], [-0.832, 10.794, 16.838], [-0.813, 1.94, 16.872], [-2.9, 6.362, 18.332], [1.265, 3.405, 18.288], [1.261, 6.363, 18.332], [1.248, 9.325, 18.289], [-0.819, 1.928, 19.743], [-0.819, 4.871, 19.686], [-0.819, 7.847, 19.747], [-0.82, 10.811, 19.754]]}, "structure_relaxed_in_r2scan": {"lattice_angstrom": [[4.154, 5.92, 0.0], [-4.154, 5.92, 0.0], [-2.876, 0.703, 39.668]], "species": ["Ag", "Ag", "Ag", "Ag", "Ag", "Ag", "Ag", "Ag", "Ag", "Ag", "Ag", "Ag", "Ag", "In", "As", "As", "In", "As", "As", "Ga", "Ga", "As", "As", "In", "In", "Ga", "Ga", "As", "As", "As", "In", "As", "In", "Ga", "As", "Ga", "As", "As", "In", "As", "In", "Ga", "As", "Ga", "As", "As", "In", "As", "In", "Ga", "As", "Ga", "As", "As", "As", "In", "In", "Ga", "Ga", "As", "As", "As", "As", "In", "In", "Ag", "Ag", "Ag", "Ag", "Ag", "Ag", "Ag", "Ag", "Ag", "Ag", "Ag", "Ag", "Ag", "Ag", "Ag", "Ag", "Ag", "Ag", "Ag", "Ag", "Ag", "Ag"], "cartesian_positions_angstrom": [[0.008, 8.665, -18.57], [-0.01, 2.747, -18.572], [-0.016, 11.623, -18.503], [0.021, 5.703, -18.506], [2.087, 4.182, -17.175], [-2.073, 7.13, -17.141], [2.082, 7.268, -17.043], [-2.064, 4.214, -17.046], [-0.165, 11.603, -15.704], [0.179, 5.68, -15.712], [-0.111, 8.549, -15.702], [0.122, 2.63, -15.706], [-2.064, 6.62, -14.337], [2.101, 8.612, -13.815], [0.224, 10.541, -13.37], [-0.18, 4.626, -13.372], [2.097, 3.342, -13.56], [2.095, 7.262, -11.497], [-2.06, 7.376, -11.482], [-0.005, 5.968, -11.313], [0.041, 11.887, -11.312], [-0.014, 4.579, -9.289], [0.032, 10.498, -9.289], [2.086, 8.871, -9.42], [-2.069, 8.939, -9.366], [0.003, 5.938, -7.24], [0.006, 11.857, -7.24], [2.082, 7.303, -7.296], [-2.073, 7.309, -7.289], [0.0, 10.478, -5.193], [-2.077, 8.88, -5.193], [0.0, 4.557, -5.193], [-2.077, 2.96, -5.193], [-4.154, 5.92, -3.116], [-2.077, 7.283, -3.116], [0.0, 5.92, -3.116], [2.077, 7.283, -3.116], [0.0, 10.478, -1.038], [-2.077, 8.88, -1.038], [0.0, 4.557, -1.038], [-2.077, 2.96, -1.038], [-4.154, 5.92, 1.038], [-2.077, 7.283, 1.038], [0.0, 5.92, 1.038], [2.077, 7.283, 1.038], [0.0, 10.478, 3.116], [-2.077, 8.88, 3.116], [0.0, 4.557, 3.116], [-2.077, 2.96, 3.116], [-4.154, 5.92, 5.193], [-2.077, 7.283, 5.193], [0.0, 5.92, 5.193], [2.077, 7.283, 5.193], [0.006, 4.544, 7.237], [0.005, 10.464, 7.24], [2.084, 8.866, 7.292], [-2.071, 8.864, 7.295], [-0.006, 5.899, 9.296], [-0.008, 11.816, 9.302], [2.083, 7.263, 9.368], [-2.072, 7.26, 9.371], [0.03, 4.536, 11.366], [0.027, 10.458, 11.384], [-2.068, 8.813, 11.582], [2.088, 8.813, 11.581], [-2.932, 6.447, 12.71], [1.221, 6.445, 12.706], [-0.837, 4.893, 13.974], [-0.834, 10.817, 13.993], [-0.903, 7.884, 14.039], [-0.906, 1.967, 14.034], [1.224, 3.424, 15.391], [1.219, 9.342, 15.394], [-2.923, 6.382, 15.512], [1.233, 6.383, 15.511], [-0.845, 4.882, 16.82], [-0.808, 7.861, 16.896], [-0.843, 10.809, 16.847], [-0.806, 1.949, 16.889], [-2.893, 6.376, 18.323], [1.266, 3.431, 18.289], [1.262, 6.377, 18.324], [1.254, 9.349, 18.29], [-0.814, 1.954, 19.697], [-0.8, 4.905, 19.657], [-0.814, 7.87, 19.716], [-0.8, 10.846, 19.723]]}}, {"contact_face": "(110)", "contact_strains_percent": [2.0, 1.2], "area_angstrom2": 73.8, "formula": "Ag48As39Ga18In21", "electron_barrier_eV": 0.15, "hole_barrier_eV": 0.37, "interface_energy_J_per_m2": 0.75, "k_mesh": [4, 4, 1], "largest_force_eV_per_angstrom": 0.042, "relaxation_settled": true, "thickest_mixed_layer_angstrom": 0.0, "contact_atoms": 48, "contact_atoms_over_3.6_angstrom_from_the_semiconductors": 28, "structure_from_the_learned_potential": {"lattice_angstrom": [[4.154, 5.92, 0.0], [-8.308, 5.92, 0.0], [1.326, -4.002, 38.506]], "species": ["Ag", "Ag", "Ag", "Ag", "Ag", "Ag", "Ag", "Ag", "Ag", "Ag", "Ag", "Ag", "Ag", "Ag", "Ag", "In", "In", "As", "As", "In", "As", "As", "Ga", "As", "Ga", "Ga", "As", "As", "As", "In", "As", "In", "In", "Ga", "Ga", "Ga", "As", "As", "As", "As", "In", "As", "In", "As", "In", "Ga", "As", "Ga", "As", "Ga", "As", "As", "In", "As", "In", "As", "In", "Ga", "As", "Ga", "As", "Ga", "As", "As", "In", "As", "In", "As", "In", "Ga", "As", "Ga", "As", "Ga", "As", "As", "As", "As", "In", "In", "In", "Ga", "Ga", "Ga", "As", "As", "As", "As", "In", "As", "As", "In", "In", "Ag", "Ag", "Ag", "Ag", "Ag", "Ag", "Ag", "Ag", "Ag", "Ag", "Ag", "Ag", "Ag", "Ag", "Ag", "Ag", "Ag", "Ag", "Ag", "Ag", "Ag", "Ag", "Ag", "Ag", "Ag", "Ag", "Ag", "Ag", "Ag", "Ag", "Ag", "Ag", "Ag"], "cartesian_positions_angstrom": [[-0.449, 7.208, -17.508], [-3.25, 6.199, -17.536], [-6.03, 5.239, -17.445], [0.923, 3.273, -17.355], [-4.605, 10.226, -17.372], [-1.86, 2.235, -17.194], [-5.297, 7.764, -16.151], [-2.518, 8.655, -16.122], [-1.165, 4.761, -16.067], [-3.962, 3.792, -15.994], [1.689, 5.655, -15.767], [0.17, 0.885, -15.73], [-0.441, 7.13, -14.698], [-3.227, 6.37, -14.656], [-5.952, 5.575, -14.586], [-1.951, 2.603, -13.991], [-6.2, 8.792, -13.769], [-4.23, 10.696, -13.616], [0.012, 4.546, -13.61], [-2.253, 8.912, -13.328], [-4.026, 4.316, -13.175], [2.099, 7.289, -11.578], [0.039, 5.875, -11.459], [-6.212, 7.307, -11.521], [-4.149, 11.844, -11.419], [-4.167, 5.916, -11.274], [-2.076, 7.232, -11.34], [0.01, 4.547, -9.371], [-4.15, 10.492, -9.346], [-2.076, 2.952, -9.446], [-4.152, 4.543, -9.254], [-6.216, 8.877, -9.396], [-2.081, 8.896, -9.29], [0.016, 5.915, -7.279], [-4.158, 11.852, -7.267], [-4.158, 5.935, -7.226], [2.079, 7.304, -7.315], [-6.23, 7.297, -7.288], [-2.071, 7.267, -7.249], [-4.154, 4.557, -5.193], [-2.077, 8.88, -5.193], [-4.154, 10.478, -5.193], [-6.231, 8.88, -5.193], [0.0, 4.557, -5.193], [-2.077, 2.96, -5.193], [-4.154, 5.92, -3.116], [-2.077, 7.283, -3.116], [-8.308, 5.92, -3.116], [-6.231, 7.283, -3.116], [0.0, 5.92, -3.116], [2.077, 7.283, -3.116], [-4.154, 4.557, -1.038], [-2.077, 8.88, -1.038], [-4.154, 10.478, -1.038], [-6.231, 8.88, -1.038], [0.0, 4.557, -1.038], [-2.077, 2.96, -1.038], [-4.154, 5.92, 1.038], [-2.077, 7.283, 1.038], [-8.308, 5.92, 1.038], [-6.231, 7.283, 1.038], [0.0, 5.92, 1.038], [2.077, 7.283, 1.038], [-4.154, 4.557, 3.116], [-2.077, 8.88, 3.116], [-4.154, 10.478, 3.116], [-6.231, 8.88, 3.116], [0.0, 4.557, 3.116], [-2.077, 2.96, 3.116], [-4.154, 5.92, 5.193], [-2.077, 7.283, 5.193], [-8.308, 5.92, 5.193], [-6.231, 7.283, 5.193], [0.0, 5.92, 5.193], [2.077, 7.283, 5.193], [-4.149, 4.525, 7.198], [-4.163, 10.486, 7.273], [-0.004, 4.537, 7.276], [-2.09, 8.899, 7.24], [-6.23, 8.866, 7.301], [-2.075, 2.92, 7.339], [-4.177, 5.917, 9.2], [-4.162, 11.836, 9.344], [0.026, 5.852, 9.37], [-2.084, 7.225, 9.279], [-6.227, 7.302, 9.434], [2.082, 7.272, 9.488], [-4.043, 4.318, 11.093], [-2.255, 8.896, 11.28], [0.001, 4.515, 11.52], [-4.238, 10.685, 11.536], [-6.2, 8.776, 11.687], [-1.983, 2.593, 11.887], [-5.959, 5.57, 12.515], [-3.237, 6.37, 12.574], [-0.435, 7.088, 12.63], [0.129, 0.79, 13.678], [1.651, 5.561, 13.737], [-3.982, 3.755, 13.894], [-1.197, 4.697, 13.959], [-2.533, 8.642, 14.074], [-5.323, 7.754, 14.079], [-1.903, 2.157, 15.105], [0.866, 3.187, 15.288], [-4.643, 10.167, 15.372], [-6.062, 5.222, 15.38], [-3.286, 6.18, 15.43], [-0.488, 7.144, 15.426], [-5.35, 7.679, 16.885], [-1.222, 4.642, 16.749], [0.166, 0.768, 16.698], [-2.605, 8.681, 16.887], [-3.973, 3.695, 16.73], [1.568, 5.642, 16.704], [-6.058, 5.215, 18.249], [-1.916, 2.179, 18.097], [-4.682, 10.126, 18.306], [-3.286, 6.204, 18.262], [-0.524, 7.15, 18.224], [0.857, 3.194, 18.178], [-2.611, 8.689, 19.778], [1.553, 5.65, 19.639], [-5.355, 7.651, 19.778], [-3.976, 3.713, 19.566], [-1.235, 4.682, 19.582], [0.164, 0.718, 19.628]]}, "structure_relaxed_in_r2scan": {"lattice_angstrom": [[4.154, 5.92, 0.0], [-8.308, 5.92, 0.0], [1.3, -4.004, 38.49]], "species": ["Ag", "Ag", "Ag", "Ag", "Ag", "Ag", "Ag", "Ag", "Ag", "Ag", "Ag", "Ag", "Ag", "Ag", "Ag", "In", "In", "As", "As", "In", "As", "As", "Ga", "As", "Ga", "Ga", "As", "As", "As", "In", "As", "In", "In", "Ga", "Ga", "Ga", "As", "As", "As", "As", "In", "As", "In", "As", "In", "Ga", "As", "Ga", "As", "Ga", "As", "As", "In", "As", "In", "As", "In", "Ga", "As", "Ga", "As", "Ga", "As", "As", "In", "As", "In", "As", "In", "Ga", "As", "Ga", "As", "Ga", "As", "As", "As", "As", "In", "In", "In", "Ga", "Ga", "Ga", "As", "As", "As", "As", "In", "As", "As", "In", "In", "Ag", "Ag", "Ag", "Ag", "Ag", "Ag", "Ag", "Ag", "Ag", "Ag", "Ag", "Ag", "Ag", "Ag", "Ag", "Ag", "Ag", "Ag", "Ag", "Ag", "Ag", "Ag", "Ag", "Ag", "Ag", "Ag", "Ag", "Ag", "Ag", "Ag", "Ag", "Ag", "Ag"], "cartesian_positions_angstrom": [[-0.433, 7.218, -17.518], [-3.236, 6.206, -17.556], [-6.03, 5.235, -17.464], [0.918, 3.285, -17.33], [-4.602, 10.226, -17.35], [-1.856, 2.238, -17.18], [-5.291, 7.742, -16.187], [-2.502, 8.654, -16.142], [-1.181, 4.783, -16.088], [-3.945, 3.796, -16.016], [1.691, 5.674, -15.786], [0.171, 0.864, -15.757], [-0.419, 7.138, -14.708], [-3.201, 6.377, -14.656], [-5.952, 5.586, -14.603], [-1.96, 2.586, -13.992], [-6.196, 8.756, -13.806], [-4.216, 10.686, -13.624], [0.014, 4.552, -13.615], [-2.251, 8.868, -13.34], [-4.048, 4.323, -13.171], [2.095, 7.294, -11.543], [0.044, 5.87, -11.464], [-6.216, 7.32, -11.49], [-4.14, 11.848, -11.429], [-4.18, 5.919, -11.272], [-2.078, 7.23, -11.302], [0.009, 4.558, -9.356], [-4.149, 10.5, -9.341], [-2.07, 2.956, -9.437], [-4.15, 4.545, -9.246], [-6.216, 8.887, -9.39], [-2.081, 8.899, -9.288], [0.014, 5.917, -7.275], [-4.156, 11.851, -7.266], [-4.159, 5.937, -7.225], [2.081, 7.305, -7.31], [-6.23, 7.301, -7.287], [-2.072, 7.271, -7.245], [-4.154, 4.557, -5.193], [-2.077, 8.88, -5.193], [-4.154, 10.478, -5.193], [-6.231, 8.88, -5.193], [0.0, 4.557, -5.193], [-2.077, 2.96, -5.193], [-4.154, 5.92, -3.116], [-2.077, 7.283, -3.116], [-8.308, 5.92, -3.116], [-6.231, 7.283, -3.116], [0.0, 5.92, -3.116], [2.077, 7.283, -3.116], [-4.154, 4.557, -1.038], [-2.077, 8.88, -1.038], [-4.154, 10.478, -1.038], [-6.231, 8.88, -1.038], [0.0, 4.557, -1.038], [-2.077, 2.96, -1.038], [-4.154, 5.92, 1.038], [-2.077, 7.283, 1.038], [-8.308, 5.92, 1.038], [-6.231, 7.283, 1.038], [0.0, 5.92, 1.038], [2.077, 7.283, 1.038], [-4.154, 4.557, 3.116], [-2.077, 8.88, 3.116], [-4.154, 10.478, 3.116], [-6.231, 8.88, 3.116], [0.0, 4.557, 3.116], [-2.077, 2.96, 3.116], [-4.154, 5.92, 5.193], [-2.077, 7.283, 5.193], [-8.308, 5.92, 5.193], [-6.231, 7.283, 5.193], [0.0, 5.92, 5.193], [2.077, 7.283, 5.193], [-4.145, 4.522, 7.192], [-4.157, 10.491, 7.268], [0.002, 4.544, 7.268], [-2.088, 8.896, 7.241], [-6.225, 8.87, 7.298], [-2.067, 2.92, 7.339], [-4.179, 5.91, 9.205], [-4.136, 11.837, 9.358], [0.044, 5.847, 9.383], [-2.076, 7.215, 9.249], [-6.217, 7.313, 9.412], [2.093, 7.276, 9.466], [-4.043, 4.303, 11.082], [-2.238, 8.86, 11.286], [0.027, 4.52, 11.526], [-4.206, 10.671, 11.544], [-6.168, 8.746, 11.733], [-1.953, 2.563, 11.916], [-5.946, 5.577, 12.527], [-3.215, 6.372, 12.567], [-0.416, 7.09, 12.626], [0.127, 0.751, 13.719], [1.638, 5.573, 13.773], [-3.982, 3.754, 13.897], [-1.218, 4.716, 13.975], [-2.525, 8.634, 14.089], [-5.316, 7.718, 14.127], [-1.91, 2.16, 15.082], [0.851, 3.185, 15.274], [-4.65, 10.16, 15.371], [-6.069, 5.206, 15.4], [-3.284, 6.173, 15.441], [-0.485, 7.151, 15.423], [-5.353, 7.677, 16.905], [-1.22, 4.651, 16.75], [0.151, 0.763, 16.702], [-2.614, 8.682, 16.894], [-3.974, 3.7, 16.726], [1.56, 5.636, 16.707], [-6.063, 5.219, 18.254], [-1.92, 2.187, 18.076], [-4.695, 10.123, 18.306], [-3.296, 6.206, 18.257], [-0.536, 7.156, 18.208], [0.846, 3.188, 18.17], [-2.629, 8.698, 19.759], [1.54, 5.661, 19.611], [-5.359, 7.646, 19.767], [-3.992, 3.714, 19.538], [-1.249, 4.689, 19.568], [0.15, 0.722, 19.604]]}}, {"contact_face": "(100)", "contact_strains_percent": [1.2, -3.9], "area_angstrom2": 98.4, "formula": "Ag83As52Ga24In29", "electron_barrier_eV": 0.13, "hole_barrier_eV": 0.39, "interface_energy_J_per_m2": 0.75, "k_mesh": [4, 2, 1], "largest_force_eV_per_angstrom": 0.028, "relaxation_settled": true, "thickest_mixed_layer_angstrom": 0.0, "contact_atoms": 83, "contact_atoms_over_3.6_angstrom_from_the_semiconductors": 56, "structure_from_the_learned_potential": {"lattice_angstrom": [[8.308, 0.0, 0.0], [0.0, 11.84, 0.0], [4.109, 1.862, 42.264]], "species": ["Ag", "Ag", "Ag", "Ag", "Ag", "Ag", "Ag", "Ag", "Ag", "Ag", "Ag", "Ag", "Ag", "Ag", "Ag", "Ag", "Ag", "Ag", "Ag", "Ag", "Ag", "Ag", "Ag", "In", "As", "As", "As", "In", "In", "In", "As", "In", "Ga", "Ga", "Ga", "As", "Ga", "As", "As", "As", "As", "As", "As", "As", "In", "In", "In", "In", "Ga", "Ga", "Ga", "Ga", "As", "As", "As", "As", "As", "In", "As", "In", "As", "In", "As", "In", "Ga", "As", "Ga", "As", "Ga", "As", "Ga", "As", "As", "In", "As", "In", "As", "In", "As", "In", "Ga", "As", "Ga", "As", "Ga", "As", "Ga", "As", "As", "In", "As", "In", "As", "In", "As", "In", "Ga", "As", "Ga", "As", "Ga", "As", "Ga", "As", "As", "As", "As", "As", "In", "In", "In", "In", "Ga", "Ga", "Ga", "Ga", "As", "As", "As", "As", "As", "As", "In", "In", "In", "As", "As", "In", "Ag", "Ag", "Ag", "Ag", "Ag", "Ag", "Ag", "Ag", "Ag", "Ag", "Ag", "Ag", "Ag", "Ag", "Ag", "Ag", "Ag", "Ag", "Ag", "Ag", "Ag", "Ag", "Ag", "Ag", "Ag", "Ag", "Ag", "Ag", "Ag", "Ag", "Ag", "Ag", "Ag", "Ag", "Ag", "Ag", "Ag", "Ag", "Ag", "Ag", "Ag", "Ag", "Ag", "Ag", "Ag", "Ag", "Ag", "Ag", "Ag", "Ag", "Ag", "Ag", "Ag", "Ag", "Ag", "Ag", "Ag", "Ag", "Ag", "Ag"], "cartesian_positions_angstrom": [[3.196, 2.211, -17.996], [1.091, 0.227, -17.99], [7.308, 10.121, -17.979], [3.166, 6.149, -17.985], [7.327, 6.14, -17.976], [5.27, 4.222, -17.974], [5.231, 8.081, -17.956], [7.352, 2.172, -17.954], [1.08, 8.086, -17.955], [5.256, 0.214, -17.961], [1.116, 4.208, -17.962], [3.157, 10.127, -17.953], [5.276, 2.19, -15.964], [7.31, 8.083, -15.948], [1.064, 10.129, -15.951], [7.354, 4.183, -15.941], [3.14, 8.077, -15.93], [3.184, 4.23, -15.934], [5.238, 10.08, -15.926], [1.132, 2.161, -15.927], [5.248, 6.201, -15.63], [7.314, 0.276, -15.629], [1.074, 6.204, -15.606], [3.206, 0.297, -15.546], [8.102, 10.557, -13.543], [4.395, 4.666, -13.531], [0.21, 4.66, -13.522], [1.836, 8.774, -13.557], [6.088, 8.786, -13.548], [6.431, 2.933, -13.533], [3.944, 10.455, -13.434], [2.28, 2.999, -13.477], [0.053, 11.821, -11.424], [4.116, 5.908, -11.406], [4.206, 11.831, -11.393], [6.293, 1.348, -11.458], [8.267, 5.899, -11.39], [2.14, 1.352, -11.446], [2.024, 7.26, -11.436], [6.185, 7.267, -11.432], [0.032, 10.483, -9.34], [4.134, 4.554, -9.337], [4.184, 10.479, -9.326], [8.287, 4.546, -9.326], [6.211, 2.956, -9.364], [2.102, 8.886, -9.362], [6.26, 8.89, -9.357], [2.062, 2.958, -9.354], [4.156, 5.925, -7.26], [0.004, 11.846, -7.259], [0.001, 5.926, -7.257], [4.159, 11.847, -7.253], [2.082, 7.288, -7.283], [6.237, 7.288, -7.282], [6.233, 1.367, -7.28], [2.079, 1.365, -7.276], [0.0, 10.478, -5.193], [6.231, 8.88, -5.193], [0.0, 4.557, -5.193], [6.231, 2.96, -5.193], [4.154, 10.478, -5.193], [2.077, 8.88, -5.193], [4.154, 4.557, -5.193], [2.077, 2.96, -5.193], [0.0, 0.0, -3.116], [6.231, 7.283, -3.116], [0.0, 5.92, -3.116], [6.231, 1.363, -3.116], [4.154, 0.0, -3.116], [2.077, 7.283, -3.116], [4.154, 5.92, -3.116], [2.077, 1.363, -3.116], [0.0, 10.478, -1.038], [6.231, 8.88, -1.038], [0.0, 4.557, -1.038], [6.231, 2.96, -1.038], [4.154, 10.478, -1.038], [2.077, 8.88, -1.038], [4.154, 4.557, -1.038], [2.077, 2.96, -1.038], [0.0, 0.0, 1.038], [6.231, 7.283, 1.038], [0.0, 5.92, 1.038], [6.231, 1.363, 1.038], [4.154, 0.0, 1.038], [2.077, 7.283, 1.038], [4.154, 5.92, 1.038], [2.077, 1.363, 1.038], [0.0, 10.478, 3.116], [6.231, 8.88, 3.116], [0.0, 4.557, 3.116], [6.231, 2.96, 3.116], [4.154, 10.478, 3.116], [2.077, 8.88, 3.116], [4.154, 4.557, 3.116], [2.077, 2.96, 3.116], [0.0, 0.0, 5.193], [6.231, 7.283, 5.193], [0.0, 5.92, 5.193], [6.231, 1.363, 5.193], [4.154, 0.0, 5.193], [2.077, 7.283, 5.193], [4.154, 5.92, 5.193], [2.077, 1.363, 5.193], [4.129, 10.464, 7.259], [8.283, 10.465, 7.259], [0.02, 4.546, 7.26], [4.174, 4.546, 7.26], [2.092, 2.954, 7.275], [6.21, 8.873, 7.276], [6.246, 2.954, 7.275], [2.055, 8.873, 7.276], [4.104, 11.815, 9.33], [8.259, 11.815, 9.331], [0.041, 5.894, 9.334], [4.195, 5.894, 9.334], [2.019, 1.336, 9.359], [6.173, 1.336, 9.358], [6.281, 7.256, 9.361], [2.127, 7.255, 9.361], [4.353, 10.553, 11.445], [0.199, 10.552, 11.446], [1.889, 2.929, 11.418], [6.407, 8.854, 11.417], [2.253, 8.854, 11.417], [3.944, 4.627, 11.446], [8.096, 4.626, 11.447], [6.042, 2.925, 11.421], [5.183, 12.022, 13.563], [1.026, 12.018, 13.567], [3.144, 6.099, 13.571], [7.299, 6.099, 13.571], [3.09, 2.076, 13.815], [7.246, 2.079, 13.817], [1.081, 7.998, 13.821], [5.234, 7.996, 13.821], [1.027, 4.087, 13.846], [5.18, 4.087, 13.847], [3.144, 10.006, 13.846], [7.296, 10.003, 13.847], [5.185, 2.062, 15.85], [1.031, 2.062, 15.85], [7.297, 7.981, 15.851], [3.142, 7.983, 15.851], [7.27, 11.965, 15.866], [1.058, 6.043, 15.868], [5.21, 6.043, 15.868], [3.117, 11.965, 15.867], [1.062, 10.019, 15.873], [5.217, 10.018, 15.873], [7.264, 4.097, 15.875], [3.11, 4.095, 15.874], [5.21, 8.013, 17.972], [1.057, 8.013, 17.972], [7.286, 9.98, 17.965], [5.198, 11.964, 17.983], [3.132, 9.98, 17.966], [1.045, 11.964, 17.983], [7.274, 2.092, 17.972], [5.198, 4.058, 17.967], [3.12, 2.092, 17.973], [1.044, 4.058, 17.967], [7.285, 6.043, 17.983], [3.131, 6.043, 17.983], [5.204, 9.987, 20.076], [1.051, 9.988, 20.074], [7.278, 11.955, 20.079], [5.204, 2.091, 20.082], [3.125, 11.956, 20.083], [1.049, 2.092, 20.082], [7.283, 4.065, 20.073], [5.207, 6.035, 20.079], [3.128, 4.065, 20.077], [1.055, 6.034, 20.08], [7.283, 8.016, 20.077], [3.129, 8.012, 20.08], [5.202, 11.95, 22.192], [1.041, 11.95, 22.192], [7.287, 2.094, 22.176], [5.214, 4.067, 22.191], [3.126, 2.095, 22.176], [1.062, 4.063, 22.197], [7.291, 6.042, 22.173], [5.202, 8.014, 22.174], [3.137, 6.03, 22.188], [1.051, 8.017, 22.17], [7.275, 9.99, 22.192], [3.122, 9.985, 22.19]]}, "structure_relaxed_in_r2scan": {"lattice_angstrom": [[8.308, 0.0, 0.0], [0.0, 11.84, 0.0], [4.104, 1.897, 42.284]], "species": ["Ag", "Ag", "Ag", "Ag", "Ag", "Ag", "Ag", "Ag", "Ag", "Ag", "Ag", "Ag", "Ag", "Ag", "Ag", "Ag", "Ag", "Ag", "Ag", "Ag", "Ag", "Ag", "Ag", "In", "As", "As", "As", "In", "In", "In", "As", "In", "Ga", "Ga", "Ga", "As", "Ga", "As", "As", "As", "As", "As", "As", "As", "In", "In", "In", "In", "Ga", "Ga", "Ga", "Ga", "As", "As", "As", "As", "As", "In", "As", "In", "As", "In", "As", "In", "Ga", "As", "Ga", "As", "Ga", "As", "Ga", "As", "As", "In", "As", "In", "As", "In", "As", "In", "Ga", "As", "Ga", "As", "Ga", "As", "Ga", "As", "As", "In", "As", "In", "As", "In", "As", "In", "Ga", "As", "Ga", "As", "Ga", "As", "Ga", "As", "As", "As", "As", "As", "In", "In", "In", "In", "Ga", "Ga", "Ga", "Ga", "As", "As", "As", "As", "As", "As", "In", "In", "In", "As", "As", "In", "Ag", "Ag", "Ag", "Ag", "Ag", "Ag", "Ag", "Ag", "Ag", "Ag", "Ag", "Ag", "Ag", "Ag", "Ag", "Ag", "Ag", "Ag", "Ag", "Ag", "Ag", "Ag", "Ag", "Ag", "Ag", "Ag", "Ag", "Ag", "Ag", "Ag", "Ag", "Ag", "Ag", "Ag", "Ag", "Ag", "Ag", "Ag", "Ag", "Ag", "Ag", "Ag", "Ag", "Ag", "Ag", "Ag", "Ag", "Ag", "Ag", "Ag", "Ag", "Ag", "Ag", "Ag", "Ag", "Ag", "Ag", "Ag", "Ag", "Ag"], "cartesian_positions_angstrom": [[3.207, 2.202, -17.998], [1.098, 0.215, -18.01], [7.325, 10.108, -17.988], [3.168, 6.134, -18.008], [7.335, 6.127, -18.0], [5.268, 4.231, -17.973], [5.234, 8.055, -17.963], [7.372, 2.164, -17.961], [1.08, 8.068, -17.958], [5.267, 0.198, -17.987], [1.115, 4.206, -17.96], [3.172, 10.117, -17.96], [5.313, 2.172, -15.988], [7.308, 8.066, -15.961], [1.071, 10.126, -15.979], [7.354, 4.193, -15.96], [3.132, 8.062, -15.948], [3.191, 4.231, -15.953], [5.264, 10.062, -15.969], [1.151, 2.154, -15.934], [5.244, 6.204, -15.624], [7.335, 0.273, -15.633], [1.072, 6.203, -15.596], [3.228, 0.285, -15.565], [8.108, 10.547, -13.524], [4.364, 4.652, -13.514], [0.18, 4.646, -13.503], [1.838, 8.758, -13.579], [6.084, 8.781, -13.568], [6.402, 2.911, -13.546], [3.939, 10.47, -13.436], [2.252, 2.976, -13.487], [0.045, 11.824, -11.423], [4.105, 5.914, -11.408], [4.195, 11.834, -11.386], [6.282, 1.353, -11.441], [8.259, 5.911, -11.394], [2.127, 1.362, -11.426], [2.019, 7.276, -11.425], [6.176, 7.279, -11.423], [0.022, 10.492, -9.333], [4.135, 4.566, -9.329], [4.174, 10.487, -9.314], [8.287, 4.559, -9.324], [6.212, 2.968, -9.37], [2.093, 8.898, -9.363], [6.252, 8.901, -9.361], [2.062, 2.972, -9.355], [4.154, 5.93, -7.261], [0.002, 11.849, -7.261], [-0.002, 5.929, -7.26], [4.157, 11.851, -7.254], [2.079, 7.292, -7.28], [6.234, 7.294, -7.28], [6.23, 1.372, -7.279], [2.077, 1.37, -7.273], [0.0, 10.478, -5.193], [6.231, 8.88, -5.193], [0.0, 4.557, -5.193], [6.231, 2.96, -5.193], [4.154, 10.478, -5.193], [2.077, 8.88, -5.193], [4.154, 4.557, -5.193], [2.077, 2.96, -5.193], [0.0, 0.0, -3.116], [6.231, 7.283, -3.116], [0.0, 5.92, -3.116], [6.231, 1.363, -3.116], [4.154, 0.0, -3.116], [2.077, 7.283, -3.116], [4.154, 5.92, -3.116], [2.077, 1.363, -3.116], [0.0, 10.478, -1.038], [6.231, 8.88, -1.038], [0.0, 4.557, -1.038], [6.231, 2.96, -1.038], [4.154, 10.478, -1.038], [2.077, 8.88, -1.038], [4.154, 4.557, -1.038], [2.077, 2.96, -1.038], [0.0, 0.0, 1.038], [6.231, 7.283, 1.038], [0.0, 5.92, 1.038], [6.231, 1.363, 1.038], [4.154, 0.0, 1.038], [2.077, 7.283, 1.038], [4.154, 5.92, 1.038], [2.077, 1.363, 1.038], [0.0, 10.478, 3.116], [6.231, 8.88, 3.116], [0.0, 4.557, 3.116], [6.231, 2.96, 3.116], [4.154, 10.478, 3.116], [2.077, 8.88, 3.116], [4.154, 4.557, 3.116], [2.077, 2.96, 3.116], [0.0, 0.0, 5.193], [6.231, 7.283, 5.193], [0.0, 5.92, 5.193], [6.231, 1.363, 5.193], [4.154, 0.0, 5.193], [2.077, 7.283, 5.193], [4.154, 5.92, 5.193], [2.077, 1.363, 5.193], [4.131, 10.464, 7.253], [8.284, 10.466, 7.251], [0.02, 4.543, 7.249], [4.174, 4.548, 7.251], [2.095, 2.952, 7.283], [6.212, 8.871, 7.284], [6.246, 2.952, 7.284], [2.056, 8.872, 7.284], [4.106, 11.803, 9.334], [8.262, 11.808, 9.33], [0.041, 5.882, 9.329], [4.196, 5.888, 9.332], [2.025, 1.325, 9.347], [6.176, 1.324, 9.35], [6.281, 7.245, 9.349], [2.123, 7.246, 9.35], [4.347, 10.52, 11.434], [0.187, 10.532, 11.427], [1.908, 2.889, 11.434], [6.402, 8.818, 11.43], [2.238, 8.826, 11.426], [3.955, 4.609, 11.424], [8.121, 4.597, 11.423], [6.056, 2.913, 11.42], [5.169, 12.028, 13.558], [1.018, 12.026, 13.558], [3.152, 6.101, 13.562], [7.311, 6.101, 13.555], [3.076, 2.06, 13.83], [7.229, 2.065, 13.824], [1.092, 7.981, 13.831], [5.252, 7.976, 13.833], [1.029, 4.091, 13.861], [5.183, 4.097, 13.858], [3.136, 10.014, 13.86], [7.291, 10.018, 13.856], [5.185, 2.071, 15.844], [1.028, 2.07, 15.846], [7.295, 7.99, 15.842], [3.143, 7.99, 15.845], [7.274, 11.962, 15.873], [1.049, 6.037, 15.876], [5.205, 6.039, 15.879], [3.12, 11.961, 15.877], [1.058, 10.031, 15.87], [5.213, 10.028, 15.871], [7.268, 4.107, 15.872], [3.115, 4.108, 15.872], [5.2, 8.018, 17.969], [1.049, 8.018, 17.964], [7.282, 9.983, 17.964], [5.202, 11.98, 17.99], [3.127, 9.986, 17.97], [1.052, 11.98, 17.992], [7.278, 2.099, 17.967], [5.2, 4.06, 17.97], [3.125, 2.1, 17.964], [1.049, 4.061, 17.971], [7.281, 6.061, 17.987], [3.128, 6.053, 17.992], [5.203, 9.995, 20.072], [1.049, 9.998, 20.071], [7.28, 11.962, 20.085], [5.204, 2.103, 20.099], [3.129, 11.965, 20.091], [1.049, 2.104, 20.096], [7.285, 4.075, 20.067], [5.203, 6.041, 20.09], [3.132, 4.07, 20.074], [1.048, 6.043, 20.086], [7.281, 8.034, 20.09], [3.128, 8.026, 20.087], [5.207, 11.958, 22.204], [1.046, 11.958, 22.202], [7.285, 2.112, 22.17], [5.211, 4.087, 22.202], [3.121, 2.11, 22.176], [1.06, 4.085, 22.212], [7.286, 6.048, 22.18], [5.202, 8.026, 22.175], [3.129, 6.043, 22.195], [1.053, 8.035, 22.165], [7.28, 10.013, 22.207], [3.128, 10.002, 22.201]]}}, {"contact_face": "(100)", "contact_strains_percent": [2.0, -4.6], "area_angstrom2": 49.2, "formula": "Ag39As26Ga12In14", "electron_barrier_eV": 0.19, "hole_barrier_eV": 0.33, "interface_energy_J_per_m2": 0.69, "k_mesh": [4, 4, 1], "largest_force_eV_per_angstrom": 0.037, "relaxation_settled": true, "thickest_mixed_layer_angstrom": 0.0, "contact_atoms": 39, "contact_atoms_over_3.6_angstrom_from_the_semiconductors": 27, "structure_from_the_learned_potential": {"lattice_angstrom": [[0.0, 5.92, 0.0], [-8.308, 0.0, 0.0], [1.559, -1.803, 41.039]], "species": ["Ag", "Ag", "Ag", "Ag", "Ag", "Ag", "Ag", "Ag", "Ag", "Ag", "Ag", "Ag", "As", "As", "In", "In", "Ga", "As", "Ga", "As", "As", "As", "In", "In", "Ga", "Ga", "As", "As", "As", "In", "As", "In", "Ga", "As", "Ga", "As", "As", "In", "As", "In", "Ga", "As", "Ga", "As", "As", "In", "As", "In", "Ga", "As", "Ga", "As", "As", "As", "In", "In", "Ga", "Ga", "As", "As", "As", "As", "In", "In", "Ag", "Ag", "Ag", "Ag", "Ag", "Ag", "Ag", "Ag", "Ag", "Ag", "Ag", "Ag", "Ag", "Ag", "Ag", "Ag", "Ag", "Ag", "Ag", "Ag", "Ag", "Ag", "Ag", "Ag", "Ag", "Ag", "Ag"], "cartesian_positions_angstrom": [[-4.289, 0.84, -18.054], [-7.073, 0.887, -18.022], [-4.29, 3.872, -18.021], [-1.512, 0.91, -17.996], [-1.514, 3.939, -17.97], [-7.065, 3.92, -17.975], [-5.682, 2.276, -16.058], [-2.911, 2.332, -16.027], [-0.122, 5.565, -15.861], [-2.902, 5.394, -15.821], [-0.137, 2.5, -15.804], [-5.663, 5.325, -15.797], [-4.156, 4.611, -13.552], [-8.304, 4.623, -13.476], [-2.043, 2.976, -13.498], [-6.264, 2.974, -13.484], [-4.144, 5.901, -11.425], [-2.078, 1.353, -11.453], [-0.001, 5.919, -11.372], [-6.22, 1.342, -11.448], [-4.151, 4.558, -9.342], [-8.306, 4.548, -9.32], [-6.224, 2.959, -9.361], [-2.081, 2.958, -9.36], [-4.153, 5.921, -7.266], [-8.307, 5.924, -7.259], [-6.228, 1.367, -7.279], [-2.076, 1.366, -7.278], [-4.154, 4.557, -5.193], [-6.231, 2.96, -5.193], [-8.308, 4.557, -5.193], [-2.077, 2.96, -5.193], [-4.154, 0.0, -3.116], [-6.231, 1.363, -3.116], [-8.308, 0.0, -3.116], [-2.077, 1.363, -3.116], [-4.154, 4.557, -1.038], [-6.231, 2.96, -1.038], [-8.308, 4.557, -1.038], [-2.077, 2.96, -1.038], [-4.154, 0.0, 1.038], [-6.231, 1.363, 1.038], [-8.308, 0.0, 1.038], [-2.077, 1.363, 1.038], [-4.154, 4.557, 3.116], [-6.231, 2.96, 3.116], [-8.308, 4.557, 3.116], [-2.077, 2.96, 3.116], [-4.154, 0.0, 5.193], [-6.231, 1.363, 5.193], [-8.308, 0.0, 5.193], [-2.077, 1.363, 5.193], [-4.158, 4.532, 7.227], [-0.003, 4.538, 7.235], [-2.076, 2.937, 7.312], [-6.241, 2.936, 7.313], [-4.158, 5.915, 9.252], [-8.311, 5.896, 9.283], [-2.074, 1.362, 9.441], [-6.242, 1.363, 9.445], [-4.162, 4.544, 11.312], [-0.007, 4.498, 11.362], [-2.137, 2.915, 11.688], [-6.188, 2.92, 11.696], [-6.886, 0.417, 12.658], [-1.366, 0.437, 12.67], [-4.126, 0.685, 12.757], [-8.274, 2.082, 14.588], [-2.701, 2.168, 14.58], [-5.545, 2.166, 14.581], [-8.279, 4.938, 14.689], [-5.5, 4.993, 14.713], [-2.75, 4.994, 14.715], [-6.895, 3.527, 16.749], [-4.122, 3.526, 16.748], [-1.349, 3.523, 16.749], [-6.893, 0.6, 16.72], [-4.122, 0.634, 16.708], [-1.35, 0.599, 16.72], [-5.508, 2.058, 18.836], [-2.734, 2.052, 18.836], [-8.272, 2.056, 18.84], [-5.505, 5.044, 18.826], [-2.737, 5.038, 18.824], [-8.273, 5.038, 18.831], [-4.124, 0.582, 20.946], [-1.341, 0.584, 20.948], [-6.889, 0.605, 20.965], [-4.122, 3.535, 20.9], [-1.343, 3.541, 20.906], [-6.888, 3.557, 20.916]]}, "structure_relaxed_in_r2scan": {"lattice_angstrom": [[0.0, 5.92, 0.0], [-8.308, 0.0, 0.0], [1.558, -1.689, 41.011]], "species": ["Ag", "Ag", "Ag", "Ag", "Ag", "Ag", "Ag", "Ag", "Ag", "Ag", "Ag", "Ag", "As", "As", "In", "In", "Ga", "As", "Ga", "As", "As", "As", "In", "In", "Ga", "Ga", "As", "As", "As", "In", "As", "In", "Ga", "As", "Ga", "As", "As", "In", "As", "In", "Ga", "As", "Ga", "As", "As", "In", "As", "In", "Ga", "As", "Ga", "As", "As", "As", "In", "In", "Ga", "Ga", "As", "As", "As", "As", "In", "In", "Ag", "Ag", "Ag", "Ag", "Ag", "Ag", "Ag", "Ag", "Ag", "Ag", "Ag", "Ag", "Ag", "Ag", "Ag", "Ag", "Ag", "Ag", "Ag", "Ag", "Ag", "Ag", "Ag", "Ag", "Ag", "Ag", "Ag"], "cartesian_positions_angstrom": [[-4.28, 0.769, -18.033], [-7.064, 0.831, -18.02], [-4.289, 3.79, -17.985], [-1.507, 0.862, -17.987], [-1.514, 3.873, -17.941], [-7.068, 3.847, -17.945], [-5.681, 2.196, -16.037], [-2.907, 2.251, -16.011], [-0.112, 5.537, -15.847], [-2.894, 5.316, -15.838], [-0.133, 2.437, -15.811], [-5.658, 5.248, -15.828], [-4.161, 4.648, -13.525], [-8.316, 4.66, -13.428], [-2.047, 3.004, -13.524], [-6.269, 3.012, -13.511], [-4.149, 5.952, -11.437], [-2.082, 1.397, -11.445], [-0.002, 5.977, -11.367], [-6.224, 1.391, -11.447], [-4.153, 4.598, -9.347], [-8.306, 4.584, -9.321], [-6.222, 2.998, -9.372], [-2.083, 2.999, -9.369], [-4.153, 5.938, -7.265], [-8.307, 5.94, -7.256], [-6.229, 1.386, -7.287], [-2.077, 1.386, -7.286], [-4.154, 4.557, -5.193], [-6.231, 2.96, -5.193], [-8.308, 4.557, -5.193], [-2.077, 2.96, -5.193], [-4.154, 0.0, -3.116], [-6.231, 1.363, -3.116], [-8.308, 0.0, -3.116], [-2.077, 1.363, -3.116], [-4.154, 4.557, -1.038], [-6.231, 2.96, -1.038], [-8.308, 4.557, -1.038], [-2.077, 2.96, -1.038], [-4.154, 0.0, 1.038], [-6.231, 1.363, 1.038], [-8.308, 0.0, 1.038], [-2.077, 1.363, 1.038], [-4.154, 4.557, 3.116], [-6.231, 2.96, 3.116], [-8.308, 4.557, 3.116], [-2.077, 2.96, 3.116], [-4.154, 0.0, 5.193], [-6.231, 1.363, 5.193], [-8.308, 0.0, 5.193], [-2.077, 1.363, 5.193], [-4.155, 4.523, 7.222], [-0.002, 4.528, 7.225], [-2.074, 2.93, 7.312], [-6.238, 2.932, 7.311], [-4.16, 5.89, 9.264], [-8.31, 5.874, 9.283], [-2.076, 1.35, 9.427], [-6.241, 1.351, 9.424], [-4.169, 4.533, 11.324], [-0.006, 4.485, 11.354], [-2.143, 2.902, 11.691], [-6.188, 2.892, 11.697], [-6.892, 0.414, 12.687], [-1.369, 0.438, 12.687], [-4.127, 0.696, 12.772], [-8.278, 2.072, 14.609], [-2.703, 2.167, 14.597], [-5.546, 2.159, 14.6], [-8.286, 4.929, 14.706], [-5.5, 4.989, 14.721], [-2.752, 4.985, 14.721], [-6.899, 3.536, 16.751], [-4.134, 3.535, 16.744], [-1.351, 3.528, 16.751], [-6.893, 0.593, 16.725], [-4.119, 0.644, 16.714], [-1.35, 0.594, 16.726], [-5.511, 2.081, 18.835], [-2.734, 2.082, 18.835], [-8.27, 2.068, 18.835], [-5.504, 5.054, 18.836], [-2.742, 5.045, 18.827], [-8.273, 5.044, 18.852], [-4.119, 0.614, 20.935], [-1.352, 0.623, 20.945], [-6.89, 0.653, 20.959], [-4.117, 3.544, 20.911], [-1.345, 3.562, 20.916], [-6.885, 3.586, 20.925]]}}], "notes_on_the_results": {"notes": ["at electron barriers under 0.17 eV the Fermi level is inside r²SCAN's own conduction band, whose electrons may hold the barrier up", "the calculated gap is 0.2 to 0.4 eV narrower than the measured one"]}, "run_times": ["structure search with the learned potential PET-MAD, 6 runs (87 to 188 atoms): 340 to 649 s each on 16 vCPUs (AMD EPYC).", "r²SCAN relaxation in our DFT code, 3 runs (87 to 126 atoms): 116 to 220 s each on 16 vCPUs (AMD EPYC, Intel Xeon).", "r²SCAN single point in our DFT code (87 atoms): 576 s on 16 vCPUs (Intel Xeon).", "r²SCAN single point in our DFT code, 2 runs (91 to 126 atoms): 239 to 351 s each on 16 vCPUs (AMD EPYC, Intel Xeon).", "r²SCAN relaxation in our DFT code (188 atoms): 296 s on 60 vCPUs (Intel Xeon).", "r²SCAN single point in our DFT code (188 atoms): 944 s on 60 vCPUs (Intel Xeon)."]}